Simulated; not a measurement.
{"formula": "YPd7As2", "space_group": "I4/mmm", "property": "plasma frequency and Fermi velocity", "method": {"name": "r²SCAN", "program": "The DFT code and BoltzTraP2 26.3.1", "known_error": "In our tests on 28 metals, its plasma frequencies missed the measured ones by 13% in the median and were mostly too high, most of all in the magnets Fe and FeSn, at 1.7 and 2.6 times the measured."}, "notes": ["BoltzTraP2 interpolated the bands from 157 irreducible k-points. The sums over the Fermi surface are at 300 K, without spin–orbit coupling. The plasma frequency is Drude's, unscreened. All electrons are taken to have one mean free path λ, which isn't calculated. Correlations that make electrons heavier are left out."], "values": {"plasma_frequency_eV": 3.84, "rms_fermi_velocity_1e5_m_per_s": 4.48, "resistivity_times_mean_free_path_1e-16_ohm_m2": 17.3, "lowest_plasma_frequency_eV": 3.33, "highest_plasma_frequency_eV": 4.08, "resistivity_times_mean_free_path_along_best_axis_1e-16_ohm_m2": 14.8, "resistivity_times_mean_free_path_along_worst_axis_1e-16_ohm_m2": 26.0}, "structure": {"cell": {"a": 4.102, "c": 20.137}, "sites": [["Y", "2a", 0, 0, 0], ["Pd", "2b", 0, 0, 0.5], ["Pd", "4d", 0, 0.5, 0.25], ["Pd", "8g", 0, 0.5, 0.1039], ["As", "4e", 0, 0, 0.326]], "relaxed_in": "r²SCAN", "starting_structure": "a calculated one from the Alexandria database"}, "ground_state": {"method": "r²SCAN", "program": "dft", "energy_above_hull_meV_per_atom": 23, "magnetic_order": "none"}, "notes_on_the_results": {"notes": ["The plasma frequency is 4.08 eV in the ab plane and 3.33 along c, with a root mean square of 3.84. On their own k-mesh, these sums have 0.48 states per eV and atom at the Fermi level.", "The resistivity times λ is 14.8 × 10⁻¹⁶ Ω m² in the ab plane and 26.0 along c, with a harmonic mean of 17.3."]}, "run_times": {"this_property": ["r²SCAN single point with band energies (10 atoms, 256 k-points, bands at 60 k-points): 19 s on 4 vCPUs (AMD EPYC).", "r²SCAN single point with band energies, 2 runs (10 atoms, 256 k-points): 11 s (bands at 157 k-points) and 18 s (bands at 320 k-points) on 16 vCPUs (AMD EPYC).", "BoltzTraP2, band interpolation and Boltzmann transport, 2 runs (10 atoms, 5 bands): 5 s (157 irreducible k-points) and 6 s (60 irreducible k-points) on 4 vCPUs (Intel Xeon).", "Together these used 9.7 vCPU-minutes."]}}